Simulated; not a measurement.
{"step": "Ti(N(CH3)2)2* → Ti(N(CH3)2)* + N(CH3)2*", "face": "C54-TiSi₂(131)", "about": "Part of a network of reactions for the thermal atomic layer deposition of TiSi2 on itself. The slab was cut from the crystal at rev-vdW-DF2's lattice (a = 4.805, b = 8.267, c = 8.541 Å), and is 7.5 Å thick, with its lowest 50% of atoms held and Si and Ti outermost. In rev-vdW-DF2 its surface energy is 10% above that of the lowest face that was tried, (111), at chemical potentials midway between those of the film's equilibria with its two neighbouring solids. In rev-vdW-DF2's tests of this slab with Cl, CO and an adatom, a finer k-mesh than the energies' moved an energy of adsorption by up to 0.01 eV (0.8%), a wider cell (where the site was the same) by 0.008 eV (0.5%), and more held layers by 0.01 eV (0.7%), where the percentages are of those energies' mean size. By rev-vdW-DF2's static energies this ending would take up more Si even at the film's Si-poor limit, so a lone fragment here binds to a face that would probably be partly covered. The film is taken to be this form of the crystal, though it may grow in another, or be amorphous.", "method": "Plane-wave PAW DFT in our DFT code. rev-vdW-DF2 made the structures and vibrations, from starts that learned potentials proposed, and r²SCAN+rVV10, optB88-vdW and RPBE are single points on those structures. optB88-vdW is close kin to rev-vdW-DF2, so their agreement shows little, and RPBE has no dispersion, so it binds large fragments too weakly. A star marks what is adsorbed. Each fragment is alone in its cell on a clean face, where a film that grows is crowded and rough. Energies are electronic, with no zero-point energy unless they say so. The slab is Ti24Si48, with its lowest 36 atoms held, in a cell of 1.11 nm² by 25 Å, with a dipole correction. Its k-mesh is 2×2 shifted for structures and 3×3 shifted for energies, which are extrapolated from a Gaussian smearing of 0.2 eV. Each energy had a search for lower electronic states. rev-vdW-DF2's also tested for a magnet, and the other methods have spin only where it found one. Wavenumbers are with the slab held still, so by the reduced mass the stretch of a bond to one of its atoms is too low, by up to about half where that atom is much the lighter. Reactants and products are each at their lowest found, and apart, from runs that aren't among those timed here. Atoms count as bonded within 1.22 times the sum of their covalent radii plus 0.1 Å, and hollows of different stacking aren't told apart.", "search": "The learned potential PET-MAD began 18 scans and 40 guesses with the bonds half made, and refined the lowest, which it also tried at 24 other places. Another learned potential climbed from 32 copies of the lowest tops. DFT tried 4 of the lowest paths, and a lower one may exist. Moves between sites and conformers are taken to be faster than the step. One calculator jumped between all these structures, which is the likely cause of any warning on its trajectory's energy.", "known_errors": ["Against 15 barriers of small molecules on Ru, Rh, Ir and NiAl, derived from measurements (three are those of functionals that match molecular beams, one of them RPBE), the mean absolute error was 0.41 eV (46% of the mean size) in rev-vdW-DF2, 0.50 (55%) in r²SCAN+rVV10, 0.35 (39%) in optB88-vdW and 0.16 (18%) in RPBE. On average rev-vdW-DF2 put the 7 from the gas 0.56 eV (77%) too low, the 5 splittings on the surface 0.29 eV (31%) too low and the 3 recombinations 0.28 eV (22%) too high. In rev-vdW-DF2, 29 differences between them of over 0.2 eV (0.87 on average) were 58% off, and 86% had the right sign. So rev-vdW-DF2 missed our pass mark (0.2 eV and 25%, with differences under 50% off and 85% right in sign). RPBE met it. Trends between faces are barely tested. No measured case had a halogen, a precursor or a large ligand, or was on Mo or a silicide.", "In all 26 whole reactions that were checked against tabulated enthalpies (of metal halides, carbonyls and RuO₄), all four methods put the way from the gaseous precursor to the film too far uphill, by a mean 1.6 to 1.9 eV a molecule (47% to 57% of the mean size). Their spread doesn't show this error, and how it's shared among the steps is unknown.", "A random 162 steps were searched again on PET-MAD alone, about three times as hard and from another seed. In rev-vdW-DF2 its top was over 0.1 eV lower (about 14% of a typical barrier) in 24, and that much higher in 11. Only 10 of the lower ones were converged saddles that lead to the products, and those were at most 0.5 eV lower.", "As a test of the program alone, VASP made r²SCAN+rVV10 single points on the same structures for 1099 steps of smaller fragments without spin. Its barriers differed from our DFT code's by a mean 0.004 eV (0.6% of their mean size), and by at most 0.03."], "outcome": "The top is a saddle that was converged on DFT's forces, with a negative curvature along its mode. DFT relaxations from its two sides gave the structures before and after it. Those could stop at 0.05 eV/Å, so either may be a shelf and no true minimum.", "top_above_the_reactants_eV": {"r²SCAN+rVV10": 1.93, "optB88-vdW": 1.66, "RPBE": 1.66}, "reaction_energy_eV": {"rev-vdW-DF2": 1.09, "r²SCAN+rVV10": 1.24, "optB88-vdW": 1.09, "RPBE": 0.95, "range": "0.29 eV, 27% of their mean size (0.15 eV without RPBE)", "signs": "agree"}, "rates": {"about": "By transition-state theory, at kT/h over the highest in free energy of the top and the two sides, with no tunnelling, diffusion or count of equivalent paths. Where two fragments meet, a constant is per site, and is to be multiplied by both coverages. The adsorbate's atoms vibrate harmonically on a rigid slab, with imaginary modes and those under 50 cm⁻¹ raised to that, which understates the entropy of what is loosely bound.", "°C": [200, 300, 400], "forward": {"rev-vdW-DF2_zero_point_change_to_the_top_eV": -0.01, "rev-vdW-DF2_prefactor_over_the_top_at_300_°C_per_s": "6.2e+12", "log10_rate_constant_per_s": {"rev-vdW-DF2": [-5.3, -2.1, 0.1], "r²SCAN+rVV10": [-7.6, -4.0, -1.5], "optB88-vdW": [-4.8, -1.7, 0.5], "RPBE": [-4.8, -1.7, 0.5], "range": [2.8, 2.3, 2.0], "range_without_RPBE": [2.8, 2.3, 2.0]}}, "backward": {"rev-vdW-DF2_zero_point_change_to_the_top_eV": 0.0, "rev-vdW-DF2_prefactor_over_the_top_at_300_°C_per_s": "6.9e+11", "log10_rate_constant_per_s": {"rev-vdW-DF2": [5.3, 6.4, 7.3], "r²SCAN+rVV10": [4.5, 5.8, 6.7], "optB88-vdW": [5.8, 6.8, 7.6], "RPBE": [4.3, 5.6, 6.6], "range": [1.5, 1.2, 1.0], "range_without_RPBE": [1.3, 1.0, 0.9]}}}, "in_rev-vdW-DF2": {"apart": {"Ti(N(CH3)2)2*": "Ti to 3 Si and 2 Ti; N to 1 Ti (×2)", "Ti(N(CH3)2)*": "Ti to 4 Si and 2 Ti; C to 1 Ti; H to 1 Ti; N to 1 Ti", "N(CH3)2*": "N to 1 Ti"}, "along_the_path": {"before": {"eV_against_the_top_on_the_structures_mesh": -1.74, "parting_Ti1–N6_Å": 2.05, "bonded": "Ti to 3 Si and 2 Ti; N to 1 Ti (×2)"}, "top": {"eV_against_the_top_on_the_structures_mesh": 0.0, "parting_Ti1–N6_Å": 3.66, "bonded": "Ti to 3 Si and 2 Ti; N to 1 Si and 1 Ti; N to 1 Ti"}, "after": {"eV_against_the_top_on_the_structures_mesh": -0.04, "parting_Ti1–N6_Å": 3.85, "bonded": "Ti to 3 Si and 2 Ti; N to 1 Si and 1 Ti; N to 1 Ti"}}, "at_the_top": {"bonds_to_the_slab_Å": {"Ti1–Si(s)": [2.45, 2.54, 2.56], "Ti1–Ti(s)": [2.69, 2.98], "N6–Ti(s)": [2.09], "N6–Si(s)": [2.2], "N15–Ti(s)": [2.22]}, "own_bonds_Å": {"C2–N6": 1.47, "N6–C7": 1.47, "Ti1–N15": 2.04, "C11–N15": 1.47, "Ti1–C16": 2.58, "N15–C16": 1.47}, "bader_charge_e": -0.07, "bader_charges_e": {"Ti1": 1.17, "C2": 0.3, "N6": -1.21, "C7": 0.3, "C11": 0.31, "N15": -1.19, "C16": 0.27}, "work_function_eV": {"clean": 4.38, "with_it": 3.41}, "d_band_centre_of_the_bonded_atoms_when_clean_eV": 0.95, "largest_move_of_a_slab_atom_Å": 0.34, "wavenumbers_cm-1": "138i 72 76 102 104 122 130 166 175 191 192 207 226 238 254 261 264 302 357 472 500 876 889 1011 1037 1060 1060 1094 1103 1103 1107 1195 1197 1373 1374 1390 1397 1409 1415 1423 1426 1430 1439 1445 1475 2725 2833 2874 2875 2890 2891 2921 2923 2938 2970 2998 3005", "structure_Å": "Ti1 0.00 0.00 1.30; C2 3.30 -0.44 2.73; H3 3.05 -1.34 2.15; H4 2.45 -0.22 3.41; H5 4.18 -0.66 3.36; N6 3.55 0.71 1.85; C7 3.98 1.85 2.66; H8 4.92 1.62 3.20; H9 4.14 2.74 2.04; H10 3.21 2.10 3.41; C11 -0.50 -2.70 3.07; H12 -0.16 -2.34 4.06; H13 0.31 -3.27 2.59; H14 -1.35 -3.40 3.24; N15 -0.91 -1.58 2.22; C16 -1.88 -0.72 2.91; H17 -1.92 0.31 2.45; H18 -1.63 -0.60 3.98; H19 -2.92 -1.08 2.82; Si(s) 1.07 -0.96 -0.69; Si(s) -1.79 0.37 -0.48; Si(s) -0.02 2.31 0.24; Ti(s) -1.18 -2.10 0.08; Ti(s) 2.49 1.09 0.09; Si(s) 4.96 -0.01 0.33"}}, "run_times": ["a search for a fragment's poses with the learned potential PET-MAD (91 atoms): 1,796 s on 16 vCPUs (Intel Xeon).", "a search for a step's saddles with the learned potential PET-MAD (91 atoms): 1,984 s on 16 vCPUs (AMD EPYC).", "rev-vdW-DF2 search for a saddle and its ends in our DFT code, with the learned potential PET-MAD choosing the steps, 2 runs (91 atoms): 737 to 1,293 s each on 16 vCPUs (Intel Xeon).", "rev-vdW-DF2 relaxation of a slab in our DFT code (72 atoms): 31 s on 16 vCPUs (AMD EPYC).", "rev-vdW-DF2 single point on a slab in our DFT code, with a search for lower electronic states, 3 runs (72 to 91 atoms): 14 to 448 s each on 16 vCPUs (AMD EPYC).", "r²SCAN+rVV10 single point on a slab in our DFT code, with a search for lower electronic states, 2 runs (72 to 91 atoms): 104 to 252 s each on 16 vCPUs (AMD EPYC, Intel Xeon).", "optB88-vdW single point on a slab in our DFT code, with a search for lower electronic states, 2 runs (72 to 91 atoms): 31 to 74 s each on 16 vCPUs (AMD EPYC, Intel Xeon).", "RPBE single point on a slab in our DFT code, with a search for lower electronic states, 2 runs (72 to 91 atoms): 40 to 53 s each on 16 vCPUs (Intel Xeon).", "searches for saddles and their ends with a learned potential, and not DFT (91 atoms): 41 s on one shared H100.", "rev-vdW-DF2 force constants of an adsorbate by finite differences in our DFT code, 4 runs (91 atoms): 390 to 919 s each on 16 vCPUs (Intel Xeon)."]}